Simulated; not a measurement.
{"formula": "Mg6Au5In", "space_group": "Immm", "property": "orbital make-up of the electronic states", "method": {"name": "r²SCAN, with Löwdin's projections of the states", "program": "our DFT code", "known_error": "In our tests on 61 crystals, our DFT code and VASP agreed within 0.05 eV on a centre and 1 point on a share nine times in ten, but another choice of orbitals often changes a share by 10 to 60% of itself, and typically moves a centre by 0.1 eV, or by 0.3 for an early metal's d and 0.7 for a metal's p."}, "notes": ["Our DFT code projects the states on free atoms' orbitals, made orthogonal by Löwdin's method, and our own script averages over energy, so counts and shares are approximate.", "A shell's centre is the mean energy of the middle 80% of its filled states, over all its element's atoms, and its marks are the means around their 10% and 90% points. Its count includes its share of the bonds, so a formally empty shell has one too.", "Energies are from the Fermi level, and states are counted down to −12 eV, or −17 for In 5s and In 5p. A shell may have gaps between its marks, so its centre is a mean and needn't be a level. Weight in a distant band can pull a mark far out, and the centre too.", "Densities of states are of both spins, and are converged to about 5%, except beside narrow peaks and in dips. Those at the Fermi level are averaged over about 0.1 eV, so beside a steep edge they take in its tail.", "These states are calculated without spin–orbit coupling, which would split Au 5d and In 5p."], "caution": "Some of these results are doubtful; see the notes after them.", "values": {"filled_shells": {"Au 5d": {"electrons_per_atom": 9.8, "centre_eV": -5.09, "lower_mark_eV": -6.0, "upper_mark_eV": -4.1}, "In 5s": {"electrons_per_atom": 1.6, "centre_eV": -5.92, "lower_mark_eV": -8.7, "upper_mark_eV": -1.7}, "In 5p": {"electrons_per_atom": 3.3, "centre_eV": -3.15, "lower_mark_eV": -6.7, "upper_mark_eV": -0.6}}, "states_at_the_fermi_level_per_eV_per_atom": 0.29, "mean_states_per_eV_per_atom_in_ranges_from_the_fermi_level": {"−1.5 to 0 eV": 0.28, "−0.3 to 0 eV": 0.28, "0 to 0.3 eV": 0.27, "0 to 1.5 eV": 0.27}, "shares_at_the_fermi_level_percent": {"In 5p": 17, "Au 5d": 7, "In 5s": 2, "the rest": 73}, "states_at_the_fermi_level_per_eV_per_atom_of_its_element": {"Au 5d": 0.051, "In 5s": 0.083, "In 5p": 0.6}}, "structure": {"cell": {"a": 4.665, "b": 6.669, "c": 14.009}, "sites": [["Mg", "4g", 0, 0.2286, 0], ["Mg", "8l", 0, 0.2608, 0.3261], ["Au", "2b", 0, 0.5, 0.5], ["Au", "4i", 0, 0, 0.1692], ["Au", "4j", 0.5, 0, 0.3453], ["In", "2c", 0.5, 0.5, 0]], "relaxed_in": "r²SCAN", "starting_structure": "a calculated one from the Alexandria database"}, "ground_state": {"method": "r²SCAN", "program": "our DFT code", "energy_above_hull_meV_per_atom": 23, "magnetic_order": "none"}, "notes_on_the_results": {"notes": ["Within 1.5 eV of the Fermi level the density of states, per eV and atom and averaged over about 0.1 eV, is highest (0.31) at +1.35 eV. Within 1.5 eV of the Fermi level it is lowest (0.26) at +1.00 eV.", "The rest of the states lies in shells that aren't named, such as most elements' outer s, or in no orbital, as between the atoms. At the Fermi level it is so large that the named shells are a poor description. Most metals' empty p shells aren't projected on, so their neighbours' counts and shares take in part of that weight."]}, "run_times": {"this_property": ["Our DFT code, r²SCAN single point with density of states (12 atoms, 8×8×8 k-mesh, 15×15×15 k-mesh for the density of states): 53 s on 16 vCPUs (AMD EPYC)."]}}